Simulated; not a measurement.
{"formula": "Cu2CdGeSe2S2", "space_group": "C2", "property": "core-level shift in X-ray photoemission", "of": {"line": "Ge 3d", "reference": "germanium, in space group 227"}, "method": {"name": "r²SCAN without spin–orbit coupling, with a core electron taken out of one atom in a supercell of 48 atoms, and the valence electrons relaxed (ΔSCF). Our own script subtracts the reference crystal's result", "program": "VASP 6.6.1, with our DFT code and pydefect 0.10.1 for a charged supercell's images", "known_error": "In our tests on 31 lines of mostly covalent crystals with a gap and no oxygen or halogen, it missed the measured shifts by 0.3 eV on average, usually too high, and by about 0.9 in diamond, AlN and ZnS, while in ionic oxides most shifts were about 1 eV too high."}, "notes": ["The hole leaves the supercell charged. The screening part includes a correction of +0.21 eV for its periodic images, with the electrons' permittivity of 9.3 to 10.4 that our DFT code gives in r²SCAN.", "Counted from the valence band's top, as the known error's measurements of such crystals are too, a shift tells as much of that top as of the atom's charge. Counted from the Fermi level, as most spectra are, the line would lie higher by up to that top's real distance from the conduction band. The top is r²SCAN's, whose error differs between kinds of state, so a small shift between two crystals with unlike tops may be the functional's.", "The reference is counted from its valence band's top, so the shift is higher than it would be from its Fermi level, by up to its gap. The reference's hole is corrected for its periodic images, and that is subtracted with it.", "A positive shift is a higher binding energy than the reference's. The initial-state part is from the level's depth in the ground state, and the screening part is positive where the hole is screened less well than in the reference. Satellites, vibrations and surfaces are left out.", "The level's depth is from the crystal's own cell, and the screening part from two runs of the supercell with the same settings, with the hole and without. There the hole's atom is a species of its own, and the others may have softer PAW files.", "The reference was calculated at its measured structure.", "The remaining notes are on the crystal's structure and ground state.", "r²SCAN puts Cu's and Ag's filled d levels too high, so such a compound's gap is typically 0.6 to 1.1 eV too narrow, and can close."], "structure": {"cell": {"a": 12.092, "b": 5.626, "c": 5.64, "beta": 117.02}, "sites": [["Cu", "4c", 0.2505, 0, 0.2798], ["Cd", "2a", 0, 0.4955, 0], ["Ge", "2b", 0, 0.015, 0.5], ["Se", "4c", 0.1381, 0.7775, 0.8663], ["S", "4c", 0.1313, 0.2344, 0.4021]], "relaxed_in": "r²SCAN", "starting_structure": "a calculated one from the Open Quantum Materials Database"}, "values": {"binding_energy_from_the_valence_band_top_eV": 30.44, "binding_energy_shift_eV": 1.08, "initial_state_part_eV": 1.02, "screening_part_eV": 0.06, "counted_from": "the valence band's top", "reference_counted_from": "the valence band's top"}, "ground_state": {"method": "r²SCAN", "program": "our DFT code", "energy_above_hull_meV_per_atom": 12, "magnetic_order": "none"}, "run_times": {"this_property": ["Our DFT code, r²SCAN DFPT permittivity and Born charges with their ground state (8 atoms, 200 k-points, further k-points of its own for the field's response): 77 s on 16 vCPUs (AMD EPYC).", "pydefect, image-charge correction, 2 runs: 2 to 3 s each on 4 vCPUs (AMD EPYC).", "Our DFT code, r²SCAN DFPT permittivity and Born charges with their ground state (2 atoms, 9×9×9 k-mesh, further k-points of its own for the field's response): 6 s on 4 vCPUs (AMD EPYC).", "Its runs, timed or not, include those on its reference."]}}